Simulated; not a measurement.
{"formula": "La4Al6O15", "space_group": "C2/c", "property": "Bader charges", "method": {"name": "r²SCAN, with Bader's analysis of the density", "program": "our DFT code", "known_error": "In our tests on over 100 crystals, our DFT code's and VASP's mean charges of an element differed by 0.01 e in the median, and by about 0.3 e at most, in perchlorates, where our DFT code's match a calculation with all the electrons."}, "notes": ["Sites are numbered by element in the order of the structure's list, and are given only where an element's atoms differ by 0.05 e or more.", "A Bader charge is not an oxidation state: in a salt it's usually smaller, and in an alloy it also counts how the atoms share the space.", "Our own script averages the atoms' charges, and gives any maximum of the density on a bond between two like atoms of a non-metal or metalloid to those atoms.", "The remaining notes are on the crystal's structure and ground state.", "The gap in r²SCAN is typically 20 to 30% too narrow, by our tests."], "structure": {"cell": {"a": 12.887, "b": 4.997, "c": 21.026, "beta": 93.5}, "sites": [["La", "8f", 0.1361, 0.2055, 0.3004], ["La", "8f", 0.145, 0.2229, 0.1024], ["Al", "8f", 0.0789, 0.2605, 0.6948], ["Al", "8f", 0.0842, 0.2904, 0.9143], ["Al", "8f", 0.1626, 0.1845, 0.4748], ["O", "4e", 0, 0.8867, 0.25], ["O", "8f", 0.0313, 0.1569, 0.6192], ["O", "8f", 0.0726, 0.3926, 0.1977], ["O", "8f", 0.0792, 0.3591, 0.4206], ["O", "8f", 0.1182, 0.1405, 0.988], ["O", "8f", 0.1791, 0.203, 0.8614], ["O", "8f", 0.1989, 0.1042, 0.7071], ["O", "8f", 0.2065, 0.3126, 0.551]], "relaxed_in": "r²SCAN", "starting_structure": "a calculated one from the Alexandria database"}, "values": {"mean_charges_e": {"La": 2.23, "Al": 2.55, "O": -1.61}, "charges_of_unlike_sites_e": {"O1": -1.65, "O2": -1.65, "O3": -1.54, "O4": -1.69, "O5": -1.67, "O6": -1.53, "O7": -1.53, "O8": -1.67}, "mean_basin_volumes_Å3": {"La": 19.1, "Al": 3.5, "O": 16.0}}, "ground_state": {"method": "r²SCAN", "program": "our DFT code", "energy_above_hull_meV_per_atom": 113, "magnetic_order": "none"}, "run_times": {"this_property": ["Our DFT code, r²SCAN single point with Bader charges (50 atoms, 80 k-points): 44 s on 16 vCPUs (AMD EPYC)."]}}